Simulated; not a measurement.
{"formula": "Ba2PdAl3", "space_group": "P6_3/mmc", "property": "orbital make-up of the electronic states", "method": {"name": "r²SCAN, with Löwdin's projections of the states", "program": "our DFT code", "known_error": "In our tests on 61 crystals, our DFT code and VASP agreed within 0.05 eV on a centre and 1 point on a share nine times in ten, but another choice of orbitals often changes a share by 10 to 60% of itself, and typically moves a centre by 0.1 eV, or by 0.3 for an early metal's d and 0.7 for a metal's p."}, "notes": ["Our DFT code projects the states on free atoms' orbitals, made orthogonal by Löwdin's method, and our own script averages over energy, so counts and shares are approximate.", "A shell's centre is the mean energy of the middle 80% of its filled states, over all its element's atoms, and its marks are the means around their 10% and 90% points. Its count includes its share of the bonds, so a formally empty shell has one too.", "Energies are from the Fermi level, and states are counted down to −12 eV, or −17 for Ba 5p and Al 3p. A shell may have gaps between its marks, so its centre is a mean and needn't be a level. Weight in a distant band can pull a mark far out, and the centre too.", "Densities of states are of both spins, and are converged to about 5%, except beside narrow peaks and in dips. Those at the Fermi level are averaged over about 0.1 eV, so beside a steep edge they take in its tail.", "The rest of the states lies in shells that aren't named, such as most elements' outer s, or in no orbital, as between the atoms. Most metals' empty p shells aren't projected on, so their neighbours' counts and shares take in part of that weight.", "The empty d shell of Ba is projected on for the shares, and not for the counts.", "The d shell of Ba is wide enough to take in part of the neighbours' states, so its weight at the Fermi level can be too high.", "These states are calculated without spin–orbit coupling, which would split Ba 5p."], "structure": {"cell": {"a": 6.289, "c": 8.943}, "sites": [["Ba", "4f", "1/3", "2/3", 0.0483], ["Pd", "2a", 0, 0, 0], ["Al", "6h", 0.8585, 0.717, 0.25]], "relaxed_in": "r²SCAN", "starting_structure": "a calculated one from the Alexandria database"}, "values": {"filled_shells": {"Ba 5p": {"electrons_per_atom": 5.9, "centre_eV": -13.81, "lower_mark_eV": -14.3, "upper_mark_eV": -13.0}, "Pd 4d": {"electrons_per_atom": 9.4, "centre_eV": -3.2, "lower_mark_eV": -4.5, "upper_mark_eV": -2.3}, "Al 3p": {"electrons_per_atom": 2.5, "centre_eV": -2.12, "lower_mark_eV": -6.9, "upper_mark_eV": -0.3}}, "states_at_the_fermi_level_per_eV_per_atom": 0.56, "mean_states_per_eV_per_atom_in_ranges_from_the_fermi_level": {"−1.5 to 0 eV": 0.57, "−0.3 to 0 eV": 0.64, "0 to 0.3 eV": 0.51, "0 to 1.5 eV": 0.44}, "shares_at_the_fermi_level_percent": {"Al 3p": 49, "Ba 5d": 34, "Pd 4d": 6, "the rest": 12}, "states_at_the_fermi_level_per_eV_per_atom_of_its_element": {"Ba 5d": 0.57, "Pd 4d": 0.19, "Al 3p": 0.55}}, "ground_state": {"method": "r²SCAN", "program": "our DFT code", "energy_above_hull_meV_per_atom": 104, "magnetic_order": "none"}, "notes_on_the_results": {"notes": ["Within 1.5 eV of the Fermi level the density of states, per eV and atom and averaged over about 0.1 eV, is highest (0.68) at −0.20 eV. Within 1.5 eV of the Fermi level it is lowest (0.31) at the lower end of that range."]}, "run_times": {"this_property": ["Our DFT code, r²SCAN single point with density of states, 2 runs (12 atoms, 196 k-points, 1,152-point k-mesh for the density of states): 14 to 19 s each on 16 vCPUs (AMD EPYC).", "Of these, the runs added for the analysis of the shells (methods run: r²SCAN) used 3.7 vCPU-minutes.", "Of these, the runs added for the analysis of the Fermi level (methods run: r²SCAN) used 5.1 vCPU-minutes.", "A calculation may also rest on runs that weren't added for it."]}}